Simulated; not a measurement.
{"formula": "Fe3Ir", "space_group": "P4/mmm", "property": "surface energy and work function", "of": {"face": "(0 0 1)", "termination": "half a plane of Fe, with FeIr at 1.46 Å beneath it as cut"}, "method": {"name": "r²SCAN on a slab", "program": "dft", "known_error": "In our r²SCAN tests on four faces of Fe and Ni, work functions were 0.25 to 1.0 eV too low, and Fe's mean surface energy matched measurement; other magnets' are untested."}, "notes": ["The slab was started in the crystal's magnetic order, and no other was tried at the face.", "The surface stress is rough: in our test on one face of a metal, it went from 0.8 to 1.9 N/m with the mesh and the thickness.", "The moments are sizes, for each element's outermost atoms, however deep those lie. Each is within a sphere whose radius is about 0.4 of its atom's shortest bond, so a change in that bond at the face changes the value by that alone.", "The cut leaves half of one plane on each side, and a face that ends in a whole plane can have very different values.", "The cut breaks 51.8 Fe–Fe (2.55 to 2.95 Å), 23.0 Fe–Ir (2.55 Å) and 5.8 Ir–Ir (2.93 Å) bonds per nm², for the two new faces together.", "The slab is bare and stoichiometric. A learned potential (PET-OMat) chose its cut and starting positions, from which r²SCAN relaxed it. A reconstruction may have been missed, and no other thickness was tried.", "The values leave out spin–orbit coupling.", "The remaining notes are on the crystal's structure and ground state.", "The magnetic orders were compared without spin–orbit coupling, which is strong on Ir, and can change which is lowest.", "r²SCAN can give a metal moments that are too large, or that the real one lacks, and can choose the wrong order."], "values": {"surface_energy_J_per_m2": 2.93, "work_function_eV": 3.76, "tensile_surface_stress_averaged_over_directions_N_per_m": 2.5, "outer_atoms_move_out_from_slab_middle_A": {"Fe": -0.08}, "moment_within_spheres_of_topmost_atoms_μB": {"Fe": 3.25, "Ir": 0.85}, "their_moment_within_spheres_in_the_crystal_μB": {"Fe": 3.08, "Ir": 0.81}}, "structure": {"cell": {"a": 4.17, "c": 2.93}, "sites": [["Fe", "1a", 0, 0, 0], ["Fe", "2e", 0, 0.5, 0.5], ["Ir", "1c", 0.5, 0.5, 0]], "relaxed_in": "r²SCAN", "starting_structure": "a calculated one from the Alexandria database", "slab": {"atoms": 32, "thickness_A": 11.7, "surface_cell": {"a": 4.17, "b": 8.34, "gamma": 90.0}}}, "ground_state": {"method": "r²SCAN", "program": "dft", "energy_above_hull_meV_per_atom": 0, "magnetic_order": "ferromagnetic"}, "notes_on_the_results": {"notes": ["Another cut of this face gives 2.88 J/m², as the mean of its two sides."]}, "run_times": {"this_property": ["The learned potential PET-OMat, first guess at the structure, which DFT may not use (4 atoms): 10 s on 4 vCPUs (AMD EPYC).", "The learned potential PET-OMat, screening and relaxations of candidate slabs, 3 runs (at most 96 atoms): from 28 s (1 face) to 1.9 min (13 faces) on 16 vCPUs, summing to 3.0 min.", "r²SCAN relaxation in a fixed cell, 5 runs (spin-polarised, cell with vacuum): from 38 s (12 atoms, 117 k-points, 4 steps) to 3.7 min (32 atoms, 52 k-points, 5 steps) on 16 vCPUs (Intel Xeon), summing to 8.7 min.", "r²SCAN single point, 7 runs (spin-polarised): from 32 s (8 atoms, 2,093 k-points) to 3.0 min (32 atoms, 91 k-points, cell with vacuum) on 16 vCPUs (Intel Xeon), summing to 9.7 min.", "r²SCAN single point, 3 runs (4 atoms, spin-polarised): from 23 s (3,887 k-points) to 72 s (4,180 k-points) on 4 vCPUs (Intel Xeon), summing to 2.3 min.", "Together these used 5.9 vCPU-hours.", "These runs were for 5 cuts of its faces together."]}}